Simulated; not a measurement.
{"formula": "Nb3Ru5B2", "space_group": "P4/mbm", "property": "surface energy and work function", "of": {"face": "(2 1 0)", "terminations": ["Ru2B2, with Ru at 0.24 Å beneath it as cut", "Nb, with Nb at 0.62 Å and NbRu3 at 0.74 Å beneath it as cut"]}, "method": {"name": "r²SCAN on a slab", "program": "dft", "known_error": "In our r²SCAN tests, work functions were 0.2 eV too low on average and up to 0.7 (37 faces of 16 crystals), and five elements' mean surface energies within 21% of measurement; compounds' are untested."}, "notes": ["The surface stress is rough: in our test on one face of a metal, it went from 0.8 to 1.9 N/m with the mesh and the thickness.", "The cut breaks 31.7 Nb–Ru (2.63 to 2.94 Å), 12.7 Ru–Ru (2.73 to 3.06 Å), 9.5 Nb–B (2.69 to 2.85 Å), 6.3 Nb–Nb (3.47 Å) and 6.3 Ru–B (2.18 to 2.20 Å) bonds per nm², for the two new faces together.", "The slab's two sides differ, so its energy and stress are their means, and any pair of numbers is in the order of the terminations.", "The slab is bare and stoichiometric. A learned potential (PET-OMat) chose its cut and starting positions, from which r²SCAN relaxed it, with its middle held. A reconstruction may have been missed, and no other thickness was tried."], "caution": "Some of these results are doubtful; see the notes after them.", "values": {"mean_surface_energy_J_per_m2": 3.09, "work_function_eV": [4.58, 4.4], "mean_tensile_surface_stress_averaged_over_directions_N_per_m": 2.5, "outer_atoms_move_out_from_slab_middle_A": [{"Ru": -0.2, "B": -0.34}, {"Nb": -0.27}]}, "structure": {"cell": {"a": 9.407, "c": 2.999}, "sites": [["Nb", "2a", 0, 0, 0], ["Nb", "4g", 0.1762, 0.6762, 0], ["Ru", "2c", 0, 0.5, 0.5], ["Ru", "8j", 0.0713, 0.2184, 0.5], ["B", "4g", 0.3786, 0.8786, 0]], "relaxed_in": "r²SCAN", "starting_structure": "a calculated one from the Materials Project", "slab": {"atoms": 60, "thickness_A": 12.6, "surface_cell": {"a": 3.0, "b": 21.03, "gamma": 90.0}}}, "ground_state": {"method": "r²SCAN", "program": "dft", "energy_above_hull_meV_per_atom": 0, "magnetic_order": "none"}, "notes_on_the_results": {"notes": ["The final run, on a finer mesh than the relaxation's, leaves forces of up to 0.18 eV/Å, so the moves are rough.", "Another cut of this face gives 3.13 J/m², as the mean of its two sides."]}, "run_times": {"this_property": ["The learned potential PET-OMat, first guess at the structure, which DFT may not use (20 atoms): 9 s on 4 vCPUs (AMD EPYC).", "The learned potential PET-OMat, screening and relaxations of candidate slabs, 3 runs (at most 112 atoms): from 53 s (1 face) to 2.5 min (9 faces) on 16 vCPUs (AMD EPYC), summing to 5.3 min.", "r²SCAN relaxation in a fixed cell, 2 runs (cell with vacuum): 1.9 min (40 atoms, 52 k-points, 7 steps) and 3.0 min (60 atoms, 26 k-points, 6 steps) on 16 vCPUs (AMD EPYC).", "r²SCAN relaxation in a fixed cell (40 atoms, 39 k-points, cell with vacuum, 7 steps): 2.5 min on 4 vCPUs (Intel Xeon 6975P-C).", "r²SCAN single point (40 atoms, 114 k-points, cell with vacuum): 6 s on one H100 GPU.", "r²SCAN single point, 3 runs (20 atoms): from 99 s (912 k-points) to 4.4 min (950 k-points) on 4 vCPUs, summing to 8.6 min.", "r²SCAN single point, 2 runs (cell with vacuum): 37 s (40 atoms, 95 k-points) and 98 s (60 atoms, 57 k-points) on 16 vCPUs (AMD EPYC).", "r²SCAN relaxation in a fixed cell, 2 runs (cell with vacuum, 6 steps): 1.9 min (80 atoms, 21 k-points) and 2.8 min (60 atoms, 26 k-points) on 16 vCPUs (AMD EPYC).", "r²SCAN single point, 3 runs: from 42 s (40 atoms, 500 k-points) to 2.9 min (80 atoms, 50 k-points, cell with vacuum) on 16 vCPUs (AMD EPYC), summing to 5.7 min.", "Together these used 6.8 vCPU-hours and 6 s of an H100.", "These runs were for 5 cuts of its faces together."]}}